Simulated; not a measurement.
{"fragment": "SiHF", "formula": "SiHF", "face": "δ-Ni₂Si(100)", "about": "Part of a network of reactions for the thermal atomic layer deposition of Ni2Si on itself. The slab was cut from the crystal at rev-vdW-DF2's lattice (a = 5.016, b = 3.715, c = 7.040 Å), and is 6.9 Å thick, with its lowest 44% of atoms held and Ni outermost. In rev-vdW-DF2 it had the lowest surface energy, by only 1 to 3%, of 57 endings of 9 low-index faces that aren't polar, each in its smallest cell, at chemical potentials midway between those of the film's equilibria with its two neighbouring solids. In rev-vdW-DF2's tests of this slab with Cl, CO and an adatom, a finer k-mesh than the energies' moved an energy of adsorption by up to 0.007 eV (0.5%), a wider cell (where the site was the same) by 0.009 eV (0.7%), and more held layers by 0.07 eV (5.0%), where the percentages are of those energies' mean size. The film is taken to be this form of the crystal, though it may grow in another, or be amorphous.", "method": "Plane-wave PAW DFT. rev-vdW-DF2 made the structures and vibrations, from starts that learned potentials proposed, and r²SCAN+rVV10, optB88-vdW and RPBE are single points on those structures. optB88-vdW is close kin to rev-vdW-DF2, so their agreement shows little, and RPBE has no dispersion, so it binds large fragments too weakly. A star marks what is adsorbed. Each fragment is alone in its cell on a clean face, where a film that grows is crowded and rough. Energies are electronic, with no zero-point energy unless they say so. The slab is Ni48Si24, with its lowest 32 atoms held, in a cell of 1.05 nm² by 22.5 Å, with a dipole correction. Its k-mesh is 2×2 shifted for structures and 3×3 for energies, which are extrapolated from a Gaussian smearing of 0.2 eV. Each energy had a search for lower electronic states. rev-vdW-DF2's also tested for a magnet, and the other methods have spin only where it found one. Free molecules and solids were relaxed in rev-vdW-DF2 too, in cells and meshes of their own, and each method has one cutoff for them and the slab. Atoms count as bonded within 1.22 times the sum of their covalent radii plus 0.1 Å, and hollows of different stacking aren't told apart. Wavenumbers are with the slab held still, so by the reduced mass the stretch of a bond to one of its atoms is too low, by up to about half where that atom is much the lighter.", "search": "The learned potential PET-MAD relaxed 40 starts, which were made by docking it at random sites. It then tried 16 changes to the lowest. Another learned potential relaxed 96 more starts. DFT relaxed 4 of the proposed structures.", "known_errors": ["Against 9 binding energies of H, O and small molecules on Ru, Rh and Ir, derived from measurements, the mean absolute error was 0.33 eV (29% of the mean size) in rev-vdW-DF2, 0.49 (43%) in r²SCAN+rVV10, 0.33 (29%) in optB88-vdW and 0.29 (25%) in RPBE. In rev-vdW-DF2, all of them were too strong. RPBE's error is mostly that of NH₃ and two alkanes, which it binds too weakly or not at all. In rev-vdW-DF2, 7 differences between them of over 0.2 eV (0.61 on average) were 25% off, and 100% had the right sign. So rev-vdW-DF2 missed our pass mark (0.2 eV and 25%, with differences under 50% off and 85% right in sign). Trends between faces are barely tested. No measured case had a halogen, a precursor or a large ligand, or was on Mo or a compound.", "A random 75 early fragments were searched again, about three times as hard and from another seed. In rev-vdW-DF2 that found a state over 0.1 eV lower (3% of a mean formation energy) in 6 of them, by at most 0.8 eV. The larger ones among them had had about 50 to 65 starts on PET-MAD, where later ones have 112."], "formation_energy_eV": {"reaction": "HF(g) + SiH4(g) → SiHF* + 2 H2(g)", "rev-vdW-DF2": -2.41, "r²SCAN+rVV10": -2.67, "optB88-vdW": -2.27, "RPBE": -1.81, "range": "0.86 eV, 38% of their mean size (0.40 eV without RPBE)", "signs": "agree"}, "in_rev-vdW-DF2": {"bonded": "Si to 3 Ni and 1 Si; H to 1 Ni", "bonds_to_the_slab_Å": {"Si2–Ni(s)": [2.19, 2.24, 2.53], "Si2–Si(s)": [2.81], "H3–Ni(s)": [1.61]}, "own_bonds_Å": {"F1–Si2": 1.62, "Si2–H3": 1.69}, "bader_charge_e": 0.2, "bader_charges_e": {"F1": -0.86, "Si2": 1.53, "H3": -0.47}, "work_function_eV": {"clean": 4.95, "with_it": 5.2}, "d_band_centre_of_the_bonded_atoms_when_clean_eV": -1.52, "largest_move_of_a_slab_atom_Å": 0.28, "wavenumbers_cm-1": "69 137 176 212 315 508 822 1064 1515", "poses_and_their_eV_above_it_on_the_structures_mesh": [["Si to 3 Ni and 1 Si; H to 1 Ni", 0.0], ["Si to 2 Ni and 1 Si; H to 1 Ni", 0.13]], "structure_Å": "F1 0.00 0.00 2.28; Si2 0.74 0.87 1.14; H3 2.34 0.55 1.58; Ni(s) 0.50 0.57 -1.35; Si(s) 2.08 2.27 -0.89; Ni(s) -0.12 2.54 0.02; Ni(s) 2.52 0.04 0.07"}, "run_times": ["a search for a fragment's poses with the learned potential PET-MAD (75 atoms): 269 s on 16 vCPUs (Intel Xeon).", "relaxations with a learned potential, and not DFT (75 atoms): 10 s on one shared H100.", "rev-vdW-DF2 relaxation of a slab, 5 runs (72 to 75 atoms): 23 to 230 s each on 16 vCPUs (AMD EPYC, Intel Xeon).", "rev-vdW-DF2 single point on a slab, with a search for lower electronic states, 3 runs (72 to 75 atoms): 21 to 698 s each on 16 vCPUs (AMD EPYC, Intel Xeon).", "r²SCAN+rVV10 single point on a slab, with a search for lower electronic states, 2 runs (72 to 75 atoms): 89 to 116 s each on 16 vCPUs (AMD EPYC).", "optB88-vdW single point on a slab, with a search for lower electronic states, 2 runs (72 to 75 atoms): 32 to 90 s each on 16 vCPUs (AMD EPYC, Intel Xeon).", "RPBE single point on a slab, with a search for lower electronic states, 2 runs (72 to 75 atoms): 26 to 29 s each on 16 vCPUs (AMD EPYC).", "rev-vdW-DF2 force constants of an adsorbate by finite differences in the DFT code (75 atoms): 255 s on 16 vCPUs (AMD EPYC)."]}